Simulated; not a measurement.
{"what": "The least recoil energy that knocks SiF off a surface, as in sputtering and in the ion step of plasma atomic layer etching", "surface": "Si₀.₅Ge₀.₅(100)-(2×1), with one H on each dimer atom, then modified (H replaced by F: 2 in the cell, or 1.6 per nm²)", "kick": "It's given to the group SiF, led by its Si, along the outward normal. All its atoms get the same velocity, whereas a real collision usually hits one. Of a recoil of the Si alone, only 60% would be the motion of the group as a whole, so its threshold could be quite different.", "series": "Other records change the material, its ending, the modifier, its coverage, the kicked atoms or the angle.", "method": "Born–Oppenheimer molecular dynamics in plane-wave PAW DFT, with r²SCAN in VASP, a cutoff of 400 eV and no dipole correction. It has a shifted 2×2 mesh, Gaussian smearing of 0.08 eV, whose free energy it follows, and the PAW files F, Ge, H and Si.", "search": "The kicked atoms are given one common velocity, and the rest start still, at 0 K. Velocity Verlet moves them on VASP's forces, with no thermostat and a time step that keeps each move under about 0.1 Å. As bonds stretch, the electrons are solved again from spin-polarised starts, and a lower state is taken. A trial near the threshold then goes back to about where that state became the lower. The energy that it still gains is added to the outward motion of the kicked atoms and their ligands. A trial ends once the leading atom has turned back, or has come clear, with whatever it carries, by 2.5 Å more than the covalent radii's sum and at least 4 Å, or by 0.8 Å less once it's over the whole slab and pulled by under 0.2 eV/Å. One that does neither in 1.6 ps or 700 steps, or that nears the slab's next image, counts as not leaving. One that is clear counts as leaving if it has energy to spare. That is its kinetic energy along the normal, less the binding that remains and the numerical drift of the total energy, of which a hot molecule, or one with atoms that weren't kicked, is charged only its rise's share. The binding comes from the slab and the fragment calculated apart, each neutral and as it stands. Kicks are tried until one that takes it off and one that doesn't lie within 6%. That assumes that a stronger kick never does less, which can fail where the atom runs into others or can take them with it. Where that seemed likely, a weaker kick was tried too.", "limits": "This is one site and one direction, and counts only the first flight. What leaves is taken to be neutral, and the electrons stay in their lowest state that was found. Their total spin is free to change, which a real flight may be too quick for, and would then cost more. There are no vibrations, which would spread the threshold, and no spin–orbit coupling, which would lower it for a heavy open-shell atom. It isn't the ion energy at which sputtering begins, since an ion passes on only part of its energy, and that has to be turned outwards.", "check_against_measurements": "Three thresholds in r²SCAN were checked against electron-beam damage. A threshold's largest part is the energy to free an atom, which was checked by 24 elements' cohesive energies, without zero-point or spin–orbit terms. In r²SCAN those are a mean of 0.36 eV (6%) off, and the differences between elements 0.51 eV (25%), of which 94% have the right sign. The three thresholds meet the marks that were set beforehand, and those differences miss theirs, of 20%. Neither check has a surface of this sort, so it's unchecked.", "slab": "F₂Ge₂₈H₂₂Si₂₈, over 122 Å². The slab was cut from the bulk crystal, with 7 atomic layers and an H-capped back. The lowest 2 layers and their H are held. Of the surface before its modification: The alloy is one random arrangement, with each layer half Ge and every dimer Si–Ge, whereas Ge gathers at a real face. The modified layer is the lowest, in r²SCAN+rVV10 in our DFT code, of those that learned potentials proposed after 5,188 trial structures. A plasma leaves a layer that is less ordered, and often thicker. Its lattice is r²SCAN+rVV10's, from our DFT code. Its free atoms were relaxed in r²SCAN in VASP, to a largest force of 0.04 eV/Å.", "threshold_in_r²SCAN": {"eV": 7.27, "between_eV": [7.08, 7.469], "found": "as the middle of those two kicks, to within 2.7%", "the_Si_leaves_just_above_it_as": "SiF", "ratio_to_the_frozen_removal_energy": 1.24}, "the_kicked_atoms": {"about": "In r²SCAN, before the kick. Bonds are judged by distance, up to 1.25 times the covalent radii's sum, but none is counted between a compound's cations, and only one for an H on a non-metal. Bader's charges scatter by about 0.1 e between like atoms, and divide a bond between the host's own atoms unreliably.", "kicked_mass_Da": 47.1, "depth_of_the_Si_under_the_highest_atom_Å": 1.53, "bonds_to_the_rest_Å": {"Si–Ge": [2.38, 2.4, 2.45]}, "bonds_within_the_group_Å": {"Si–F": [1.62]}, "Bader_charges_e": {"the_kicked_Si": 1.1, "the_whole_group": 0.24, "mean_of_the_atoms_that_hold_it": {"Ge": -0.14}}, "the_slab's_gap_on_these_k_points_eV": 1.62}, "frozen_removal_energy": {"about": "The energy to take the kicked atoms far away with every atom frozen, theirs and the slab's, as single points on the r²SCAN structure. The slab and the free atoms are each neutral, and each the lowest that a few starting spins led to. The other methods start from r²SCAN's electronic states, and only rVV10 has long-range dispersion. Nothing relaxes, so it's more than a desorption energy.", "eV": {"r²SCAN": 5.87, "r²SCAN+rVV10": 6.03, "PBEsol": 5.81, "RPBE": 4.97, "HSE06": 5.92}, "the_methods": "agree that it costs energy", "spread_eV": 1.06, "spread_%_of_r²SCAN's": 18.2, "moments_in_r²SCAN_μB": {"free SiF": 1, "the slab that is left": 1.0}}, "trials_in_r²SCAN": [{"kick_eV": 7.08, "outcome": "the Si turned back", "after_fs": 223, "steps_calculated": 149, "highest_rise_of_the_group's_centre_Å": 3.92, "gained_by_changes_of_spin_state_eV": 0.08, "drift_of_the_total_energy_%_of_the_kick": 0.6}, {"kick_eV": 7.469, "outcome": "SiF leaves", "after_fs": 192, "steps_calculated": 128, "highest_rise_of_the_group's_centre_Å": 4.75, "kinetic_energy_along_the_normal_eV": 0.38, "binding_that_remains_eV": 0.18, "spare_eV": 0.16, "gained_by_changes_of_spin_state_eV": 0.07, "drift_of_the_total_energy_%_of_the_kick": 0.5}, {"kick_eV": 8.512, "outcome": "SiF leaves", "after_fs": 114, "steps_calculated": 76, "highest_rise_of_the_group's_centre_Å": 4.2, "kinetic_energy_along_the_normal_eV": 1.83, "binding_that_remains_eV": 0.23, "spare_eV": 1.56, "gained_by_changes_of_spin_state_eV": 0.07, "drift_of_the_total_energy_%_of_the_kick": 0.5}], "the_slowest_flight_that_left": {"about": "In r²SCAN, after the kick of 7.469 eV. The rise, the kinetic energy and the pull are along the normal, for the centre of mass of the kicked atoms with any ligands that hung on them, less any that have broken away. Their moment is that within the PAW spheres, which hold only part of it.", "columns": ["fs", "rise_Å", "kinetic_energy_eV", "the_cell's_potential_energy_eV", "pull_back_eV_per_Å", "moment_μB"], "rows": [[10.3, 0.55, 6.39, 1.07, 3.42, 0.0], [20.8, 1.05, 4.43, 2.86, 4.24, 0.0], [32.8, 1.51, 2.95, 4.21, 2.07, 0.0], [49.3, 2.04, 2.22, 4.74, 0.95, 0.0], [65.8, 2.51, 1.76, 4.96, 1.1, 0.0], [86.8, 3.03, 1.24, 5.36, 0.92, 0.0], [110.8, 3.52, 0.87, 5.78, 0.58, 0.18], [139.3, 4.01, 0.61, 6.04, 0.46, 0.22], [173.8, 4.52, 0.44, 6.19, 0.29, 0.24]], "hardest_pull_eV_per_Å": 4.24, "at_a_rise_of_Å": 1.05, "as_SiF_comes_clear": {"angle_from_the_normal_deg": 47, "kinetic_energy_of_its_sideways_motion_eV": 0.42, "kinetic_energy_of_its_rotation_and_vibration_eV": 0.01, "kinetic_energy_of_the_slab_eV": 0.5, "largest_move_of_an_atom_of_the_slab_Å": 1.3}}, "tests_of_the_method": {"The frozen removal energy in r²SCAN on a Γ-centred 3×3 mesh": {"eV": 5.86, "difference_eV": -0.01, "difference_%": -0.1}}, "structure": {"about": "In Å, with atoms counted from 0.", "cell": [[11.067, 0.0, 0.0], [0.0, 11.067, 0.0], [0.0, 0.0, 24.6]], "symbols": ["Si", "Si", "Ge", "Si", "Ge", "Si", "Ge", "Ge", "Ge", "Si", "Ge", "Si", "Si", "Si", "Ge", "Ge", "H", "H", "H", "H", "H", "H", "H", "H", "H", "H", "H", "H", "H", "H", "H", "H", "Si", "Ge", "Ge", "Si", "Ge", "Si", "Si", "Ge", "Si", "Ge", "Si", "Ge", "Si", "Ge", "Ge", "Si", "Ge", "Si", "Si", "Ge", "Si", "Ge", "Ge", "Si", "Ge", "Si", "Si", "Ge", "Ge", "Ge", "Si", "Si", "Si", "Ge", "Si", "Ge", "Si", "Ge", "Si", "Ge", "H", "H", "H", "H", "H", "F", "F", "H"], "positions": [[8.3, 5.533, 2.959], [0.0, 8.3, 2.959], [8.3, 0.0, 2.959], [0.0, 2.767, 2.959], [2.767, 5.533, 2.959], [5.533, 8.3, 2.959], [2.767, 0.0, 2.959], [5.533, 2.767, 2.959], [9.683, 4.15, 4.343], [1.383, 6.917, 4.343], [9.683, 9.683, 4.343], [1.383, 1.383, 4.343], [4.15, 4.15, 4.343], [6.917, 6.917, 4.343], [4.15, 9.683, 4.343], [6.917, 1.383, 4.343], [7.483, 4.721, 2.046], [9.133, 6.326, 2.044], [0.831, 9.102, 2.049], [10.237, 7.505, 2.044], [7.467, 10.225, 2.018], [9.121, 0.841, 2.006], [10.257, 1.954, 2.036], [0.807, 3.582, 2.037], [3.584, 6.371, 2.0], [1.93, 4.685, 2.029], [6.342, 9.119, 2.042], [4.724, 7.488, 2.036], [1.928, 10.234, 2.017], [3.598, 0.842, 2.015], [6.372, 3.599, 2.017], [4.704, 1.916, 2.021], [0.053, 5.513, 5.701], [2.754, 8.279, 5.743], [11.068, 0.044, 5.763], [2.72, 2.811, 5.669], [5.537, 5.53, 5.722], [8.257, 8.301, 5.685], [5.548, 11.047, 5.718], [8.334, 2.741, 5.787], [1.365, 4.127, 7.132], [4.164, 6.918, 7.217], [1.401, 9.703, 7.066], [4.111, 1.388, 6.984], [6.938, 4.162, 7.069], [9.664, 6.9, 6.987], [6.908, 9.666, 7.173], [9.718, 1.401, 7.226], [2.73, 5.494, 8.612], [5.533, 8.304, 8.642], [2.766, 11.065, 8.367], [5.529, 2.774, 8.375], [8.277, 5.551, 8.368], [11.046, 8.327, 8.373], [8.345, 11.066, 8.637], [0.034, 2.764, 8.575], [4.222, 4.085, 9.956], [6.982, 6.847, 9.852], [4.079, 9.769, 9.838], [6.838, 1.44, 9.95], [9.634, 4.233, 9.861], [1.3, 6.992, 9.939], [9.779, 9.62, 9.923], [1.451, 1.297, 9.827], [6.061, 5.089, 11.127], [8.785, 7.8, 11.129], [4.98, 0.461, 11.099], [7.773, 3.335, 11.18], [10.517, 6.066, 11.125], [2.263, 8.891, 11.14], [0.505, 10.605, 11.08], [3.246, 2.192, 11.154], [5.715, 5.5, 12.516], [8.189, 2.986, 12.624], [2.668, 8.54, 12.586], [0.16, 11.016, 12.47], [2.829, 2.521, 12.602], [5.341, -0.006, 12.609], [10.871, 5.649, 12.65], [8.373, 8.154, 12.573]], "held_atoms": [0, 1, 2, 3, 4, 5, 6, 7, 8, 9, 10, 11, 12, 13, 14, 15, 16, 17, 18, 19, 20, 21, 22, 23, 24, 25, 26, 27, 28, 29, 30, 31], "kicked_atoms": [68, 78], "direction_of_the_kick": [0, 0, 1], "moves_of_over_0.2_Å_by_the_end_of_the_trial_at_7.469_eV": {"Si 52": [0.11, 0.13, 0.26], "Ge 53": [-0.09, -0.11, 0.22], "Si 57": [0.06, 0.1, 0.34], "Ge 60": [0.41, 0.27, 0.14], "Ge 61": [-0.32, -0.45, 0.17], "Si 62": [-0.06, -0.08, 0.33], "Ge 65": [-0.28, 0.32, 0.68], "Ge 67": [0.24, 0.14, 0.06], "Si 68": [-0.42, 0.6, 4.94], "Ge 69": [-0.22, -0.28, 0.07], "H 72": [0.0, -0.16, 0.14], "H 74": [-0.19, -0.15, 0.1], "F 78": [-1.71, 1.87, 4.47], "H 79": [-0.86, 0.97, -0.09]}}, "run_times": ["r²SCAN relaxation in VASP (80 atoms): 323 s on 32 vCPUs (Intel Xeon).", "single point in VASP (r²SCAN), 6 runs (78 to 80 atoms): 58 to 379 s each on 32 vCPUs (AMD EPYC, Intel Xeon).", "single points of a free atom or molecule in VASP, in several spin states (r²SCAN), 3 runs (2 atoms): 39 to 57 s each on 16 vCPUs (AMD EPYC, Intel Xeon).", "a leg of a r²SCAN trajectory in VASP, 6 runs (80 atoms): 1,005 to 4,586 s each on 32 vCPUs (AMD EPYC, Intel Xeon).", "single points in VASP (r²SCAN, r²SCAN+rVV10, PBEsol, RPBE), 2 runs (78 to 80 atoms): 128 to 750 s each on 32 vCPUs (Intel Xeon).", "single points of a free atom or molecule in VASP, in several spin states (r²SCAN, r²SCAN+rVV10, PBEsol, RPBE) (2 atoms): 71 s on 16 vCPUs (AMD EPYC).", "r²SCAN single point in VASP, with Bader's charges by critic2 (80 atoms): 87 s on 32 vCPUs (Intel Xeon).", "single points in VASP (r²SCAN, HSE06), 2 runs (78 to 80 atoms): 1,104 to 1,657 s each on 32 vCPUs (AMD EPYC).", "single points of a free atom or molecule in VASP, in several spin states (r²SCAN, HSE06) (2 atoms): 62 s on 16 vCPUs (Intel Xeon)."]}